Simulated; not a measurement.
{"formula": "K3NiH5", "space_group": "P4/mbm", "property": "electric field gradients and quadrupole couplings", "method": {"name": "r²SCAN", "program": "our DFT code", "known_error": "In our tests on 74 crystals, 83 quadrupole couplings of various elements lay typically 10% from the measured ones, and within 25% four times in five, though small ones can be far off."}, "notes": ["The gradients are for atoms at rest. Vzz is the tensor's principal value of largest size. A coupling is the size of eQVzz/h, for the isotope's tabulated quadrupole moment Q (Stone, IAEA, INDC(NDS)-0833, 2021). A site's number counts its element's sites in the structure's order.", "The gradient at Ni is less sure than the known error says. In our repeats of gradients over 0.3 × 10²¹ V/m² that passed our other checks, our DFT code's and VASP's sizes differed by over a quarter at 17 of 48 sites of Ni and 12 of 44 of Ir, against 4% of all others.", "Our tests had no ²H.", "The remaining notes are on the crystal's structure and ground state.", "The gap in r²SCAN is typically 20 to 30% too narrow, by our tests."], "values": {"sites": {"K1": {"Vzz_1e21_V_per_m2": -1.19, "asymmetry": 0.0, "Vzz_axis": "along c (towards a neighbouring H)", "isotope": "39K", "quadrupole_coupling_size_MHz": 1.74, "highest_NQR_line_MHz": 0.87}, "K2": {"Vzz_1e21_V_per_m2": -1.48, "asymmetry": 0.04, "Vzz_axis": "at right angles to c", "isotope": "39K", "quadrupole_coupling_size_MHz": 2.16, "highest_NQR_line_MHz": 1.08}, "Ni": {"Vzz_1e21_V_per_m2": 0.76, "asymmetry": 0.75, "isotope": "61Ni", "quadrupole_coupling_size_MHz": 2.96, "highest_NQR_line_MHz": 1.62}, "H1": {"Vzz_1e21_V_per_m2": -0.052, "asymmetry": 0.0, "isotope": "2H", "quadrupole_coupling_size_MHz": 0.0036, "highest_NQR_line_MHz": 0.0027}, "H2": {"Vzz_1e21_V_per_m2": 1.1, "asymmetry": 0.09, "isotope": "2H", "quadrupole_coupling_size_MHz": 0.076, "highest_NQR_line_MHz": 0.059}}}, "structure": {"cell": {"a": 7.233, "c": 5.64}, "sites": [["K", "2a", 0, 0, 0], ["K", "4h", 0.1823, 0.6823, 0.5], ["Ni", "2d", 0, 0.5, 0], ["H", "2b", 0, 0, 0.5], ["H", "8k", 0.3937, 0.8937, 0.1895]], "relaxed_in": "r²SCAN", "starting_structure": "a guess, made by putting other elements into another crystal's structure, and relaxing or resizing it with learned potentials"}, "ground_state": {"method": "r²SCAN", "program": "our DFT code", "energy_above_hull_meV_per_atom": 9, "magnetic_order": "none"}, "run_times": {"this_property": ["Our DFT code, r²SCAN single point with electric field gradients (18 atoms, 175 k-points): 13 s on 4 vCPUs (Intel Xeon)."]}}